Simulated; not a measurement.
{"formula": "Zr4CuP", "space_group": "P4/mcc", "property": "orbital make-up of the electronic states", "method": {"name": "r²SCAN, with Löwdin's projections of the states", "program": "our DFT code", "known_error": "In our tests on 61 crystals, our DFT code and VASP agreed within 0.05 eV on a centre and 1 point on a share nine times in ten, but another choice of orbitals often changes a share by 10 to 60% of itself, and typically moves a centre by 0.1 eV, or by 0.3 for an early metal's d and 0.7 for a metal's p."}, "notes": ["Our DFT code projects the states on free atoms' orbitals, made orthogonal by Löwdin's method, and our own script averages over energy, so counts and shares are approximate.", "A shell's centre is the mean energy of the middle 80% of its filled states, over all its element's atoms, and its marks are the means around their 10% and 90% points. Its count includes its share of the bonds, so a formally empty shell has one too.", "Energies are from the Fermi level, and states are counted down to −12 eV, or −17 for Zr 4d and P 3p. A shell may have gaps between its marks, so its centre is a mean and needn't be a level. Weight in a distant band can pull a mark far out, and the centre too.", "Densities of states are of both spins, and are converged to about 5%, except beside narrow peaks and in dips. Those at the Fermi level are averaged over about 0.1 eV, so beside a steep edge they take in its tail.", "The rest of the states lies in shells that aren't named, such as most elements' outer s, or in no orbital, as between the atoms. Most metals' empty p shells aren't projected on, so their neighbours' counts and shares take in part of that weight."], "structure": {"cell": {"a": 6.499, "c": 5.356}, "sites": [["Zr", "8m", 0.1599, 0.3466, 0], ["Cu", "2a", 0, 0, 0.25], ["P", "2c", 0.5, 0.5, 0.25]], "relaxed_in": "r²SCAN", "starting_structure": "a calculated one from the Materials Project"}, "values": {"filled_shells": {"Zr 4d": {"electrons_per_atom": 3.1, "centre_eV": -1.58, "lower_mark_eV": -4.4, "upper_mark_eV": -0.3}, "Cu 3d": {"electrons_per_atom": 9.6, "centre_eV": -3.46, "lower_mark_eV": -3.9, "upper_mark_eV": -2.6}, "P 3p": {"electrons_per_atom": 3.6, "centre_eV": -4.25, "lower_mark_eV": -6.4, "upper_mark_eV": -1.8}}, "states_at_the_fermi_level_per_eV_per_atom": 0.81, "mean_states_per_eV_per_atom_in_ranges_from_the_fermi_level": {"−1.5 to 0 eV": 1.03, "−0.3 to 0 eV": 1.0, "0 to 0.3 eV": 0.72, "0 to 1.5 eV": 0.72}, "shares_at_the_fermi_level_percent": {"Zr 4d": 79, "Cu 3d": 3, "P 3p": 3, "the rest": 15}, "states_at_the_fermi_level_per_eV_per_atom_of_its_element": {"Zr 4d": 0.96, "Cu 3d": 0.16, "P 3p": 0.13}}, "ground_state": {"method": "r²SCAN", "program": "our DFT code", "energy_above_hull_meV_per_atom": 65, "magnetic_order": "none"}, "notes_on_the_results": {"notes": ["Within 1.5 eV of the Fermi level the density of states, per eV and atom and averaged over about 0.1 eV, is highest (1.41) at −1.00 eV. It stays above half of that from −1.63 to +0.18 eV. Within 1.5 eV of the Fermi level it is lowest (0.62) at the upper end of that range."]}, "run_times": {"this_property": ["Our DFT code, r²SCAN single point with density of states (12 atoms, 252 k-points, 1,200-point k-mesh for the density of states): 20 s on 16 vCPUs (AMD EPYC)."]}}